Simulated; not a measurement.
{"formula": "Na2NiRh2Se6", "space_group": "C2/m", "property": "Bader charges", "method": {"name": "r²SCAN, with Bader's analysis of the density", "program": "our DFT code", "known_error": "In our tests on over 100 crystals, our DFT code's and VASP's mean charges of an element differed by 0.01 e in the median, and by about 0.3 e at most, in perchlorates, where our DFT code's match a calculation with all the electrons."}, "notes": ["A Bader charge is not an oxidation state: in a salt it's usually smaller, and in an alloy it also counts how the atoms share the space.", "Our own script averages the atoms' charges, and gives any maximum of the density on a bond between two like atoms of a non-metal or metalloid to those atoms."], "caution": "The crystal's structure or ground state is in some doubt; see the notes after the results.", "structure": {"cell": {"a": 6.38, "b": 11.047, "c": 7.084, "beta": 107.7}, "sites": [["Na", "4g", 0, 0.167, 0], ["Ni", "2c", 0, 0, 0.5], ["Rh", "4h", 0, 0.3322, 0.5], ["Se", "4i", 0.2599, 0, 0.3125], ["Se", "8j", 0.225, 0.1619, 0.6859]], "relaxed_in": "r²SCAN", "starting_structure": "a calculated one from the Alexandria database"}, "values": {"mean_charges_e": {"Na": 0.85, "Ni": 0.57, "Rh": 0.37, "Se": -0.5}, "mean_basin_volumes_Å3": {"Na": 10.0, "Ni": 10.6, "Rh": 15.6, "Se": 29.1}}, "ground_state": {"method": "r²SCAN", "program": "our DFT code", "energy_above_hull_meV_per_atom": 20, "magnetic_order": "none"}, "notes_on_the_results": {"notes": ["The remaining notes are on the crystal's structure and ground state.", "In r²SCAN, a gap as narrow as this crystal's is often half the real one, or less."]}, "run_times": {"this_property": ["Our DFT code, r²SCAN single point with Bader charges (11 atoms, 180 k-points): 42 s on 4 vCPUs (Intel Xeon)."]}}